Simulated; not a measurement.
{"material": "amorphous Ga₀.₉Hf₀.₁O₁.₃₃N₀.₁₅ on Ge", "family": "amorphous insulators on silicon, germanium and other cubic channels", "design": {"channel": "Ge", "host": "Ga", "guest": "Hf", "share": 0.1, "nitrogen": 0.1}, "what": "one cell of amorphous Ga₀.₉Hf₀.₁O₁.₃₃N₀.₁₅", "formula": "Ga45Hf5N7O67", "method": "Quenched from the melt with the learned potential PET-MAD, which also gave the vibrations, and relaxed with its cell in r²SCAN (our DFT code). The gap with vibrations is from one snapshot, so its difference from the gap at rest is noisy. A gap is at Γ. It passes over one filled level for every 20 anions, and up to as many empty ones that are spread over fewer than ten atoms. The optical permittivity is from r²SCAN in VASP.", "check_against_measurements": {"summary": "This method failed its check, against internal photoemission from one group on 12 channels and photoemission from seven groups on silicon. Between channels, a change in the insulator's conduction edge over the channel's valence edge was 0.68 eV off (root mean square), where 0.5 was allowed and predicting no change gives 0.70. A change of insulator was 0.69 eV off for electrons, against 0.64, and 0.87 for holes, against 0.92. Without silica, both were about twice as far off as predicting no change. Against internal photoemission, the conduction edges of insulators other than silica lay 0.5 eV too low on silicon, on average, and 0.5 eV too high on germanium. Barriers for holes were 0.7 eV too high on average, and Al₂O₃'s and HfO₂'s on silicon 0.9 to 2.3 eV too high. Nine of the alloy channels weren't compared, SiGe among them. The channel's gap, which the barrier for electrons subtracts, is unchecked, as are the density, the permittivity and the bonds.", "properties": {}}, "caveats": ["By our own rule, a cell is partly crystallised if its cations' strongest Bragg peak is over half a perfect crystal's. Glassy ones have 0.15 to 0.4 of it, and some lie between.", "The hybrid's gaps of these glasses can miss those of real films by about 2 eV either way. Silica's is 9.9 eV against a measured 8.9 (Afanas'ev and Stesmans, 2000)."], "quench_ps": 14.4, "partly_crystallised": false, "density_g_cm3": 5.671, "optical_permittivity_zz": 3.781, "gap_ev": {"r2scan": 2.631, "hse06": 3.709, "dielectric_dependent_pbe0": 4.587, "dielectric_dependent_pbe0_with_vibrations": 4.363}, "cations": {"Ga": {"anions_around": 4.356, "median_bond_angstrom": 1.891}, "Hf": {"anions_around": 6.4, "median_bond_angstrom": 2.145}}, "largest_force_left_ev_angstrom": 0.036, "structure_from_learned_potential": {"lattice_angstrom": [[11.5, 0.0, 0.0], [0.0, 11.5, 0.0], [0.0, 0.0, 11.5]], "sites_fractional": [["Ga", 0.954, 0.911, 0.4525], ["Ga", 0.587, 0.7065, 0.2927], ["O", 0.5397, 0.9356, 0.4518], ["Ga", 0.6648, 0.7067, 0.802], ["N", 0.5773, 0.5468, 0.2739], ["O", 0.7501, 0.1486, 0.8564], ["O", 0.1034, 0.6715, 0.218], ["Ga", 0.332, 0.2643, 0.3534], ["Ga", 0.2846, 0.8243, 0.5711], ["O", 0.2927, 0.3057, 0.9618], ["Ga", 0.9827, 0.5207, 0.8195], ["O", 0.0428, 0.0345, 0.4897], ["Ga", 0.3989, 0.3239, 0.8447], ["O", 0.8918, 0.1617, 0.3308], ["N", 0.5549, 0.2769, 0.8851], ["O", 0.3895, 0.1293, 0.1098], ["Ga", 0.375, 0.2823, 0.0982], ["Hf", 0.0295, 0.186, 0.2129], ["O", 0.2687, 0.3216, 0.2192], ["Ga", 0.695, 0.1903, 0.5782], ["O", 0.6757, 0.2341, 0.1436], ["O", 0.4494, 0.4838, 0.8374], ["O", 0.9407, 0.3466, 0.4646], ["O", 0.4567, 0.9016, 0.1692], ["Hf", 0.45, 0.0715, 0.544], ["Ga", 0.7716, 0.6326, 0.4772], ["O", 0.7115, 0.3147, 0.6771], ["O", 0.0137, 0.0258, 0.1634], ["Ga", 0.2071, 0.464, 0.7203], ["O", 0.6022, 0.0268, 0.0145], ["O", 0.9653, 0.5282, 0.9833], ["Ga", 0.5557, 0.8082, 0.55], ["Ga", 0.8845, 0.4275, 0.3402], ["O", 0.4928, 0.2256, 0.6165], ["O", 0.1943, 0.0766, 0.8042], ["Ga", 0.0477, 0.0624, 0.8733], ["O", 0.164, 0.487, 0.0916], ["O", 0.727, 0.3648, 0.3124], ["Ga", 0.6835, 0.9885, 0.4056], ["Ga", 0.3924, 0.3499, 0.5689], ["O", 0.2167, 0.844, 0.7205], ["O", 0.6617, 0.7394, 0.4345], ["O", 0.2712, 0.6098, 0.7552], ["Ga", 0.3195, 0.9673, 0.7851], ["O", 0.275, 0.1039, 0.5831], ["Ga", 0.076, 0.6246, 0.062], ["O", 0.4999, 0.7006, 0.8234], ["Ga", 0.1453, 0.3604, 0.9868], ["O", 0.661, 0.1521, 0.4251], ["O", 0.8009, 0.9344, 0.4982], ["N", 0.7623, 0.7541, 0.9206], ["O", 0.9963, 0.772, 0.5245], ["Hf", 0.6486, 0.4207, 0.144], ["Ga", 0.577, 0.1485, 0.7771], ["O", 0.2174, 0.6949, 0.4772], ["Ga", 0.9603, 0.1817, 0.498], ["O", 0.0909, 0.4872, 0.3647], ["O", 0.235, 0.8623, 0.1782], ["O", 0.4741, 0.3397, 0.4136], ["Ga", 0.3587, 0.6198, 0.4467], ["Ga", 0.9369, 0.7405, 0.6671], ["Ga", 0.4371, 0.037, 0.995], ["O", 0.9417, 0.3617, 0.2031], ["Ga", 0.7391, 0.1886, 0.2846], ["O", 0.4185, 0.5131, 0.5692], ["Ga", 0.8825, 0.4306, 0.071], ["Ga", 0.8543, 0.2408, 0.7616], ["O", 0.4021, 0.9318, 0.6432], ["O", 0.8903, 0.5883, 0.3798], ["O", 0.2581, 0.3482, 0.4699], ["O", 0.0649, 0.2435, 0.0523], ["O", 0.0213, 0.9269, 0.9438], ["O", 0.6195, 0.5545, 0.0021], ["O", 0.7539, 0.3699, 0.99], ["N", 0.0092, 0.6854, 0.8022], ["O", 0.3517, 0.9063, 0.9414], ["O", 0.6678, 0.5399, 0.7689], ["O", 0.8521, 0.1527, 0.613], ["O", 0.3757, 0.1158, 0.3865], ["O", 0.6589, 0.805, 0.6709], ["Hf", 0.0562, 0.8632, 0.1551], ["Ga", 0.7645, 0.4692, 0.6594], ["O", 0.7904, 0.5452, 0.1471], ["Ga", 0.2018, 0.0659, 0.4434], ["Ga", 0.6687, 0.1843, 0.9899], ["Ga", 0.1937, 0.4638, 0.2466], ["O", 0.4023, 0.6592, 0.0783], ["O", 0.1868, 0.7211, 0.9776], ["O", 0.0816, 0.2454, 0.5914], ["Ga", 0.5969, 0.4358, 0.3963], ["Ga", 0.9177, 0.8038, 0.9026], ["O", 0.3205, 0.5423, 0.3067], ["O", 0.9958, 0.1954, 0.8185], ["O", 0.423, 0.7221, 0.5781], ["O", 0.1181, 0.4389, 0.8508], ["O", 0.0974, 0.5036, 0.6145], ["O", 0.83, 0.6268, 0.6253], ["O", 0.7044, 0.0118, 0.251], ["O", 0.9587, 0.7496, 0.0618], ["O", 0.6913, 0.4948, 0.5112], ["Ga", 0.7436, 0.672, 0.0574], ["Ga", 0.0988, 0.3876, 0.5064], ["O", 0.271, 0.9156, 0.4282], ["O", 0.1483, 0.1711, 0.3352], ["Ga", 0.7524, 0.9471, 0.6666], ["N", 0.6297, 0.0552, 0.6518], ["Ga", 0.1957, 0.1958, 0.6909], ["O", 0.4337, 0.7396, 0.3451], ["Ga", 0.6346, 0.4254, 0.8779], ["Ga", 0.3569, 0.8768, 0.2931], ["Ga", 0.6135, 0.9322, 0.1452], ["Ga", 0.4317, 0.5359, 0.1937], ["N", 0.4769, 0.4049, 0.1094], ["O", 0.9951, 0.835, 0.3173], ["O", 0.8837, 0.4141, 0.7577], ["O", 0.8817, 0.8811, 0.7321], ["O", 0.6642, 0.7746, 0.1665], ["Ga", 0.3157, 0.7971, 0.0528], ["N", 0.2999, 0.328, 0.7123], ["Ga", 0.4266, 0.6039, 0.7086], ["O", 0.4347, 0.0822, 0.835], ["Ga", 0.4731, 0.5986, 0.9496], ["Ga", 0.1698, 0.7215, 0.8142], ["Hf", 0.0608, 0.6669, 0.3856]]}, "structure_after_r2scan": {"lattice_angstrom": [[11.63, 0.135, -0.369], [0.135, 11.398, 0.182], [-0.369, 0.182, 11.504]], "sites_fractional": [["Ga", 0.9484, 0.9129, 0.4486], ["Ga", 0.5762, 0.7224, 0.2727], ["O", 0.5354, 0.9361, 0.4583], ["Ga", 0.6582, 0.7071, 0.7957], ["N", 0.5782, 0.5573, 0.2639], ["O", 0.75, 0.1533, 0.858], ["O", 0.1058, 0.6784, 0.222], ["Ga", 0.3483, 0.2651, 0.363], ["Ga", 0.2853, 0.8223, 0.5766], ["O", 0.2932, 0.3025, 0.9681], ["Ga", 0.9773, 0.5201, 0.8244], ["O", 0.0413, 0.0307, 0.4968], ["Ga", 0.3953, 0.3277, 0.8546], ["O", 0.8939, 0.1533, 0.3363], ["N", 0.5535, 0.2779, 0.8837], ["O", 0.4042, 0.1186, 0.1111], ["Ga", 0.3812, 0.2746, 0.1077], ["Hf", 0.0209, 0.1839, 0.2127], ["O", 0.2806, 0.3166, 0.2236], ["Ga", 0.6981, 0.1881, 0.5752], ["O", 0.6835, 0.2352, 0.1411], ["O", 0.4485, 0.4882, 0.8476], ["O", 0.9421, 0.3467, 0.4572], ["O", 0.4922, 0.8739, 0.2121], ["Hf", 0.4494, 0.064, 0.5534], ["Ga", 0.7738, 0.6351, 0.4669], ["O", 0.7058, 0.3153, 0.6705], ["O", 0.0069, 0.0256, 0.155], ["Ga", 0.1994, 0.4668, 0.7173], ["O", 0.6055, 0.0282, 0.0141], ["O", 0.9699, 0.5239, 0.987], ["Ga", 0.5511, 0.7861, 0.5253], ["Ga", 0.8776, 0.431, 0.332], ["O", 0.4859, 0.2229, 0.6226], ["O", 0.1944, 0.0732, 0.8021], ["Ga", 0.0506, 0.0575, 0.8636], ["O", 0.1739, 0.4915, 0.0943], ["O", 0.7227, 0.3659, 0.3137], ["Ga", 0.6724, 0.9862, 0.4061], ["Ga", 0.389, 0.3518, 0.5773], ["O", 0.2142, 0.8421, 0.7204], ["O", 0.6646, 0.7473, 0.4167], ["O", 0.2672, 0.6089, 0.7573], ["Ga", 0.3189, 0.9628, 0.7859], ["O", 0.2758, 0.1081, 0.5807], ["Ga", 0.0773, 0.6264, 0.0665], ["O", 0.4973, 0.707, 0.8246], ["Ga", 0.1489, 0.3651, 0.9904], ["O", 0.6623, 0.1527, 0.4221], ["O", 0.7994, 0.9358, 0.4993], ["N", 0.7672, 0.7442, 0.9104], ["O", 0.9902, 0.7676, 0.5222], ["Hf", 0.6508, 0.4223, 0.1414], ["Ga", 0.5744, 0.1577, 0.7697], ["O", 0.2162, 0.6959, 0.4778], ["Ga", 0.9576, 0.1821, 0.5023], ["O", 0.0923, 0.4846, 0.3543], ["O", 0.2458, 0.8673, 0.1795], ["O", 0.4772, 0.3509, 0.422], ["Ga", 0.3543, 0.6166, 0.4506], ["Ga", 0.9325, 0.7372, 0.6626], ["Ga", 0.4431, 0.0446, 0.9848], ["O", 0.927, 0.352, 0.2042], ["Ga", 0.7414, 0.1849, 0.2877], ["O", 0.4109, 0.5125, 0.5787], ["Ga", 0.8818, 0.4279, 0.0661], ["Ga", 0.8505, 0.2425, 0.765], ["O", 0.3965, 0.9281, 0.6526], ["O", 0.8901, 0.5886, 0.3767], ["O", 0.2604, 0.3448, 0.4675], ["O", 0.0651, 0.2604, 0.0642], ["O", 0.025, 0.9223, 0.9367], ["O", 0.6196, 0.557, 0.0016], ["O", 0.7503, 0.3724, 0.9864], ["N", 0.0084, 0.6825, 0.8022], ["O", 0.3582, 0.9075, 0.9472], ["O", 0.6543, 0.541, 0.7595], ["O", 0.8548, 0.1584, 0.6159], ["O", 0.389, 0.1142, 0.3905], ["O", 0.6523, 0.7967, 0.657], ["Hf", 0.0589, 0.8629, 0.1562], ["Ga", 0.7542, 0.473, 0.6577], ["O", 0.7966, 0.5419, 0.1461], ["Ga", 0.1919, 0.0633, 0.4491], ["Ga", 0.6732, 0.1884, 0.9877], ["Ga", 0.2011, 0.4573, 0.2512], ["O", 0.4045, 0.6643, 0.079], ["O", 0.1841, 0.7219, 0.9783], ["O", 0.0842, 0.245, 0.5913], ["Ga", 0.596, 0.4423, 0.3895], ["Ga", 0.9166, 0.8026, 0.8948], ["O", 0.3243, 0.5444, 0.3057], ["O", 0.9931, 0.1976, 0.8277], ["O", 0.4215, 0.7211, 0.587], ["O", 0.1162, 0.4383, 0.8467], ["O", 0.0995, 0.5074, 0.5952], ["O", 0.8271, 0.6256, 0.6208], ["O", 0.7084, 0.0117, 0.2566], ["O", 0.9607, 0.7518, 0.0597], ["O", 0.6874, 0.5044, 0.5053], ["Ga", 0.7486, 0.6741, 0.0542], ["Ga", 0.0999, 0.3838, 0.4973], ["O", 0.2728, 0.9185, 0.4314], ["O", 0.1446, 0.1677, 0.3328], ["Ga", 0.7431, 0.9366, 0.6598], ["N", 0.6301, 0.0574, 0.6526], ["Ga", 0.205, 0.1963, 0.6904], ["O", 0.4367, 0.7361, 0.3712], ["Ga", 0.6248, 0.4307, 0.8757], ["Ga", 0.3633, 0.8784, 0.3054], ["Ga", 0.6259, 0.933, 0.1449], ["Ga", 0.4296, 0.5325, 0.1933], ["N", 0.4785, 0.4005, 0.1155], ["O", 0.9989, 0.8393, 0.3172], ["O", 0.8764, 0.4166, 0.7614], ["O", 0.8775, 0.8755, 0.73], ["O", 0.6777, 0.7757, 0.1546], ["Ga", 0.3077, 0.798, 0.0521], ["N", 0.298, 0.3316, 0.7164], ["Ga", 0.4207, 0.6058, 0.7143], ["O", 0.4335, 0.0846, 0.8273], ["Ga", 0.4737, 0.6097, 0.953], ["Ga", 0.1658, 0.7195, 0.8134], ["Hf", 0.0597, 0.6644, 0.389]]}, "run_times": ["r²SCAN and HSE06 on the channel's crystal in our DFT code (8 atoms): 44 s on 16 vCPUs (Intel Xeon).", "melt, quench and vibrations of the glass with PET-MAD, 6 runs (124 atoms): 2,053 to 2,212 s each on 4 vCPUs (AMD EPYC).", "r²SCAN relaxation of the glass in our DFT code, 6 runs (124 atoms): 261 to 579 s each on 16 vCPUs (AMD EPYC, Intel Xeon).", "levels of the glass in our DFT code, once with HSE06 and twice with dielectric-dependent PBE0, 6 runs (124 atoms): 468 to 826 s each on 16 vCPUs (AMD EPYC, Intel Xeon).", "melt and quench of the insulator on the channel with PET-MAD, 10 runs (252 atoms): 632 to 1,482 s each on 16 vCPUs (AMD EPYC, Intel Xeon).", "r²SCAN relaxation of the stack in our DFT code, 10 runs (252 atoms): 307 to 1,088 s each on 16 vCPUs (AMD EPYC, Intel Xeon)."]}